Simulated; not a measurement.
{"formula": "NiSO4", "space_group": "P2_1/m", "property": "orbital make-up of the electronic states", "method": {"name": "r²SCAN+U+rVV10 (U = 2.4 eV on Ni), with Löwdin's projections of the states", "program": "our DFT code", "known_error": "In our tests on eleven compounds of Cr to Ni, VASP's U, which acts on other orbitals than our DFT code's, gave the d states 1 to 9 points more of the valence edge, in one made the lowest empty state another band's, and moved the d states' centre up by up to 0.4 eV and the anion's p down by up to 0.6 in the five where those were compared, while another choice of orbitals often changes a share by 10 to 60% of itself."}, "notes": ["Our DFT code projects the states on free atoms' orbitals, made orthogonal by Löwdin's method, and our own script averages over energy, so counts and shares are approximate.", "A shell's centre is the mean energy of the middle 80% of its filled states, over all its element's atoms, and its marks are the means around their 10% and 90% points. Its count includes its share of the bonds, so a formally empty shell has one too.", "What a shell has below the lowest energy that is counted, as in the 2s bands of N, O and F, is left out, so its count can be short.", "Energies are from the valence-band top, and states are counted down to −12 eV. A shell may have gaps between its marks, so its centre is a mean and needn't be a level. Weight in a distant band can pull a mark far out, and the centre too.", "The U lowers the filled states of the shell that it acts on and raises the empty ones, so these figures depend on its size.", "The shares of the highest filled and the lowest empty state are means over any states that are degenerate with them. Those within 0.3 eV can differ, since a flatter band nearby can outweigh that state.", "The rest of the states lies in shells that aren't named, such as most elements' outer s, or in no orbital, as between the atoms. Most metals' empty p shells aren't projected on, so their neighbours' counts and shares take in part of that weight.", "The remaining notes are on the crystal's structure and ground state.", "In our tests on oxides of divalent Mn or Ni, the gap in r²SCAN with a U was mostly too narrow, by up to 1.8 eV.", "r²SCAN+U+rVV10 can choose the wrong magnetic order, or give one to a crystal that really has none."], "values": {"filled_shells": {"Ni 3d": {"electrons_per_atom": 8.2, "centre_eV": -2.67, "lower_mark_eV": -5.2, "upper_mark_eV": -1.2}, "S 3p": {"electrons_per_atom": 1.2, "centre_eV": -6.65, "lower_mark_eV": -7.5, "upper_mark_eV": -3.8}, "O 2p": {"electrons_per_atom": 4.9, "centre_eV": -3.5, "lower_mark_eV": -7.4, "upper_mark_eV": -0.8}}, "shares_within_0.3_eV_of_the_valence_band_top_percent": {"O 2p": 79, "Ni 3d": 20, "the rest": 1}, "shares_within_0.3_eV_of_the_conduction_band_bottom_percent": {"Ni 3d": 85, "O 2p": 11, "S 3p": 1, "the rest": 3}, "shares_of_the_highest_filled_state_percent": {"O 2p": 77, "Ni 3d": 22, "the rest": 1}, "shares_of_the_lowest_empty_state_percent": {"Ni 3d": 87, "O 2p": 7, "S 3p": 2, "the rest": 3}}, "structure": {"cell": {"a": 4.548, "b": 6.551, "c": 4.669, "beta": 99.59}, "sites": [["Ni", "2a", 0, 0, 0], ["S", "2e", 0.3856, 0.25, 0.8233], ["O", "2e", 0.2809, 0.25, 0.1184], ["O", "2e", 0.718, 0.25, 0.857], ["O", "4f", 0.2638, 0.0602, 0.6845]], "relaxed_in": "r²SCAN+U+rVV10 (U = 2.4 eV on Ni)", "starting_structure": "a calculated one from the Open Quantum Materials Database"}, "ground_state": {"method": "r²SCAN+U+rVV10", "program": "our DFT code", "energy_above_hull_meV_per_atom": 122, "magnetic_order": "antiferromagnetic"}, "notes_on_the_results": {"notes": ["The remaining notes are on the crystal's structure and ground state.", "The crystal lies 122 meV per atom above another structure of this formula, a measured one (COD 2310561) in space group Cmcm."]}, "run_times": {"this_property": ["Our DFT code, r²SCAN+U+rVV10 single point with density of states (12 atoms, 144 k-points, 1,404-point k-mesh for the density of states, spin-polarised): 65 s on 16 vCPUs (AMD EPYC)."]}}